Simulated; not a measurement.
{"formula": "Mg3NiCl8", "space_group": "R-3m", "property": "magnetic ordering temperature, exchange couplings and magnons", "method": {"name": "r²SCAN+U+rVV10 (U = 2.4 eV on Ni) fit to collinear orders' energies, with a classical Monte Carlo", "program": "The DFT code and UppASD 6.0.2", "known_error": "On oxides and fluorides with a U it was mostly too low, and came within a quarter of the measured ordering temperature for 7 of 9 in our first test but only 1 of 11 in a second, where it gave 0.1 to 2 times the measured one, and it was far too high for a ferromagnetic iodide."}, "notes": ["These values belong to the calculated collinear order, which may well not be the real one, and another order would have others.", "The couplings are from the energies of collinear orders, with the relaxed crystal held. 6 runs were made, in cells of up to 24 atoms. The k-meshes have 24 points.", "The model leaves out anisotropy, which can hold a collinear order against a small gain.", "The Curie–Weiss temperature is much rougher than an ordering temperature, and can have the wrong sign where couplings compete.", "A coupling's neighbours are the number of such pairs that an atom of its first site has, on average.", "With the same couplings, quantum spins S would have mean-field and Curie–Weiss temperatures (S + 1)/S times as large as these classical ones.", "With a U the couplings and magnons may still be too strong. Classical spins order too low, which can hide that in the temperature.", "The remaining notes are on the crystal's structure and ground state.", "In our tests on five chlorides and bromides, the gap in r²SCAN with a U was up to 1.5 eV too narrow.", "r²SCAN+U+rVV10 can choose the wrong magnetic order, or give one to a crystal that really has none."], "caution": "Some of these results are doubtful; see the notes after them.", "values": {"neel_temperature_K": null, "mean_field_temperature_K": null, "curie_weiss_temperature_K": -15, "model_keeps_the_order": false, "magnon_bandwidth_meV": null, "mean_spins_with_what_they_induce_μB": {"Ni": 2.0}, "chief_couplings": [{"pair": "Ni–Ni", "distance_Å": 7.14, "neighbours": 6, "spins": "67% opposed", "J_meV": -0.18}, {"pair": "Ni–Ni", "distance_Å": 7.16, "neighbours": 6, "spins": "67% opposed", "J_meV": -0.45}]}, "structure": {"cell": {"a": 7.163, "c": 17.475}, "sites": [["Mg", "9d", 0.5, 0, 0.5], ["Ni", "3b", 0, 0, 0.5], ["Cl", "6c", 0, 0, 0.2452], ["Cl", "18h", 0.1625, 0.8375, 0.5777]], "relaxed_in": "r²SCAN+U+rVV10 (U = 2.4 eV on Ni)", "starting_structure": "a calculated one from the Alexandria database"}, "ground_state": {"method": "r²SCAN+U+rVV10", "program": "dft", "energy_above_hull_meV_per_atom": 6, "magnetic_order": "antiferromagnetic"}, "notes_on_the_results": {"notes": ["They are fitted to E = −Σ J e·e over pairs of unit vectors, so a positive J favours parallel spins. There are 2 couplings, out to 7.2 Å, which take in those of longer bonds. The fit misses the energies by 0.00 meV per spin, where those energies span 2.5 meV per spin.", "All of one atom's couplings add up to: Ni +1.26 meV. In such a sum each counts as positive where it favours this order. In the model, parallel spins lie 2.5 meV per spin above this order, with the structure held.", "Cooled in UppASD, the model ends in a spiral or canted state, 0.08 meV per spin below this order. That gain is 10.9% of the cooled state's energy. In that state the Ni–Ni pairs at 7.16 Å that are parallel in this order have a mean cosine of 0.00, and the Ni–Ni pairs at 7.16 Å that are opposed in this order have a mean cosine of −0.71.", "In a classical Monte Carlo (UppASD) the cooled state orders at 1.8 K, against 5.5 K in mean field. Since that state isn't the collinear order that was calculated, neither of its temperatures is given as a value. In one direction the order has next to no stiffness, so the Monte Carlo's figure depends much on the shape of the sample that was simulated, and isn't given as a value.", "The remaining notes are on the crystal's structure and ground state.", "The crystal's relaxation began in space group C2/m with 12 atoms in the primitive cell, and ended within 0.03 Å of the higher symmetry of space group R-3m."]}, "run_times": {"this_property": ["r²SCAN+U+rVV10 single point, 6 runs (24 atoms, 24 k-points, spin-polarised): 6 to 15 s each on 16 vCPUs, summing to 64 s.", "UppASD, classical Heisenberg Monte Carlo temperature scan with the model's ground state (2 spins and 12 couplings per cell, supercells of some thousands of spins): 17 s on 16 vCPUs (Intel Xeon).", "Together these used 22 vCPU-minutes."]}}